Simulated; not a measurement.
{"formula": "PHSF2", "space_group": "P2_1/c", "property": "band gap under pressure", "method": {"name": "r²SCAN+rVV10, from cells of slightly less and more volume with the shape and atoms relaxed, at 0 K", "program": "dft", "known_error": "In our tests of r²SCAN on nine mostly stiff crystals without moments, the gap's dE/d ln V was on average 1.0 eV from the measured one and its dE/dP 7 meV per GPa, though a soft crystal's error per GPa can be many times that."}, "notes": ["Its molecules, chains or layers are only weakly bound to one another, so the modulus, and any slope per GPa, is rough.", "The remaining notes are on the crystal's structure and ground state.", "In a crystal of molecules, the gap in r²SCAN+rVV10 was typically 35 to 45% narrower than by G₀W₀ in our tests."], "values": {"gap_slope_with_pressure_meV_per_GPa": -204, "gap_slope_with_log_volume_eV": 2.04, "least_direct_gap_slope_with_log_volume_eV": 2.02, "hydrostatic_bulk_modulus_GPa": 10.0}, "structure": {"cell": {"a": 9.196, "b": 4.204, "c": 8.266, "beta": 98.95}, "sites": [["P", "4e", 0.2238, 0.0258, 0.4184], ["H", "4e", 0.262, 0.6996, 0.0415], ["S", "4e", 0.3732, 0.2514, 0.8321], ["F", "4e", 0.1109, 0.2367, 0.4921], ["F", "4e", 0.1128, 0.6624, 0.792]], "relaxed_in": "r²SCAN+rVV10", "starting_structure": "a calculated one from the Materials Project"}, "ground_state": {"method": "r²SCAN+rVV10", "program": "dft", "energy_above_hull_meV_per_atom": 15, "band_gap_eV": 4.84, "magnetic_order": "none"}, "notes_on_the_results": {"notes": ["With 2% less and more volume (steps of 0.02 in ln V), and the shape and atoms relaxed, the pressure changes by +0.21 and −0.18 GPa, which is a bulk modulus of 10.0 GPa. Each 1% of volume changes a by 0.21%, b by 0.38% and c by 0.40%, and the angles too.", "The r²SCAN+rVV10 gap changes by −41 meV when squeezed and by +40 meV when stretched, so dE/d ln V is 2.04 eV and dE/dP is −204.5 meV per GPa.", "The least direct gap changes by −41 meV when squeezed and by +40 meV when stretched, so its dE/d ln V is 2.02 eV and its dE/dP is −202.2 meV per GPa."]}, "run_times": {"this_property": ["r²SCAN+rVV10 relaxation in a fixed cell, 9 runs (20 atoms, 120 k-points): from 7 s (2 steps) to 43 s (8 steps) on 16 vCPUs, summing to 2.7 min.", "r²SCAN+rVV10 single point with band energies, 3 runs (20 atoms, 36 k-points, bands at 45 k-points): 5 to 9 s each on 16 vCPUs, summing to 22 s.", "Together these used 49 vCPU-minutes."]}}